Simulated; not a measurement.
{"formula": "Fr2NaNpCl6", "space_group": "Fm-3m", "property": "orbital make-up of the electronic states", "method": {"name": "r²SCAN+U (U = 1 eV on Np), with Löwdin's projections of the states", "program": "dft", "known_error": "We haven't tested it with a U on an f shell, and without a U another choice of orbitals often changes a share by 10 to 60% of itself, and typically moves a centre by 0.1 eV, or by 0.3 for an early metal's d and 0.7 for a metal's p."}, "notes": ["The DFT code projects the states on free atoms' orbitals, made orthogonal by Löwdin's method, and our own script averages over energy, so counts and shares are approximate.", "A shell's centre is the mean energy of the middle 80% of its filled states, over all its element's atoms, and its marks are the means around their 10% and 90% points. Its count includes its share of the bonds, so a formally empty shell has one too.", "Energies are from the valence-band top, and states are counted down to −12 eV, or −17 for Np 6d and Cl 3p. A shell may have gaps between its marks, so its centre is a mean and needn't be a level. Weight in a distant band can pull a mark far out, and the centre too.", "The U lowers the filled states of the shell that it acts on and raises the empty ones, so these figures depend on its size.", "In reality the 5f states of Np are much changed by spin–orbit coupling and by correlation, which are left out, so their figures are only a rough guide.", "The shares of the highest filled and the lowest empty state are means over any states that are degenerate with them. Those within 0.3 eV can differ, since a flatter band nearby can outweigh that state.", "The rest of the states lies in shells that aren't named, such as most elements' outer s, or in no orbital, as between the atoms. Most metals' empty p shells aren't projected on, so their neighbours' counts and shares take in part of that weight.", "The d shell of Np is wide enough to take in part of the neighbours' states, so its weight in the filled states can be too high.", "The remaining notes are on the crystal's structure and ground state.", "Nearly all the compounds of Fr from which the hull is built are copies of like elements' compounds, so a missing competing phase is likelier than usual.", "The ground state's moments on neptunium are the spins alone, without the orbital moments that spin–orbit coupling brings. The real moments on neptunium, and their order, may be quite different, or they may vanish.", "With spin–orbit coupling a gap in r²SCAN+U is usually too narrow, so it needn't be nearer the real one than the gap without.", "r²SCAN+U can choose the wrong magnetic order, or give one to a crystal that really has none."], "caution": "The crystal's structure or ground state is in some doubt; see the notes after the results.", "values": {"filled_shells": {"Np 6d": {"electrons_per_atom": 1.7, "centre_eV": null, "lower_mark_eV": null, "upper_mark_eV": -3.3}, "Np 5f": {"electrons_per_atom": 4.2, "centre_eV": -0.32, "lower_mark_eV": -2.2, "upper_mark_eV": 0.0}, "Cl 3p": {"electrons_per_atom": 5.6, "centre_eV": -3.18, "lower_mark_eV": -4.1, "upper_mark_eV": -2.6}}, "shares_within_0.3_eV_of_the_valence_band_top_percent": {"Np 5f": 91, "Cl 3p": 8, "the rest": 1}, "shares_within_0.3_eV_of_the_conduction_band_bottom_percent": {"Np 5f": 95, "Cl 3p": 3, "the rest": 2}, "shares_of_the_highest_filled_state_percent": {"Np 5f": 87, "Cl 3p": 12, "the rest": 1}, "shares_of_the_lowest_empty_state_percent": {"Np 5f": 97, "Cl 3p": 1, "the rest": 2}, "other_spins_edge_below_the_valence_band_top_eV": 2.37, "other_spins_edge_above_the_conduction_band_bottom_eV": 0.69, "top_and_bottom_have_opposite_spins": false}, "structure": {"cell": {"a": 10.998}, "sites": [["Fr", "8c", 0.25, 0.25, 0.25], ["Na", "4a", 0, 0, 0], ["Np", "4b", 0.5, 0.5, 0.5], ["Cl", "24e", 0.2509, 0, 0]], "relaxed_in": "r²SCAN+U (U = 1 eV on Np)", "starting_structure": "a guess, made by putting other elements into another crystal's structure, with its cell estimated from like compounds, by learned potentials and a fit to DFT's volumes"}, "ground_state": {"method": "r²SCAN+U", "program": "dft", "energy_above_hull_meV_per_atom": 0, "magnetic_order": "ferromagnetic", "kind_of_order_is_decided_in_this_method": false}, "notes_on_the_results": {"notes": ["Part of Np 6d lies far down, among the s bands, which pull its lower mark down to −15.4 eV, and can pull its centre too, which comes out at −5.87 eV, so neither is given as a value.", "The remaining notes are on the crystal's structure and ground state.", "The magnetic order is undecided, since the lowest states are too close to rank with confidence. The spins lie 7.8 Å or more apart and hardly couple, so they would be paramagnetic at all but the lowest temperatures.", "An order of the f orbitals strains the crystal by up to 0.6% and shifts atoms by up to 0.02 Å, which is averaged out in the structure that is given.", "The electrons with a U may settle in several states, and this is the lowest that a search found in this cell."]}, "run_times": {"this_property": ["r²SCAN+U single point with density of states (10 atoms, 4×4×4 k-mesh, 9×9×9 k-mesh for the density of states, spin-polarised): 32 s on 16 vCPUs (Intel Xeon)."]}}